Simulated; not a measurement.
{"formula": "Cd2P3Cl", "space_group": "C2/c", "property": "large polarons", "method": {"name": "r²SCAN, by Fröhlich's model and Feynman's solution of it, from the band masses, the Born charges and the vibrations at Γ", "program": "dft", "known_error": "In our tests on six simple semiconductors and halides, the electrons' coupling lay within 20% of the value that follows from measurements in five (listed by Devreese, arXiv:cond-mat/0004497) and was half of it in CuCl (whose measured phonon we took from memory), and holes, edges of d or f bands and compounds of Pb, Bi or Po weren't tested."}, "notes": ["Masses are in electron masses, at the polar phonons' energy from each band edge, and α is the Fröhlich coupling. The model leaves out short-range forces, which can trap a carrier whatever its α.", "Here k is in the reciprocal vectors of the cell that is given.", "The remaining notes are on the crystal's structure and ground state.", "The gap in r²SCAN is typically 20 to 30% too narrow, by our tests."], "caution": "Some of these results are doubtful; see the notes after them.", "structure": {"cell": {"a": 8.027, "b": 9.055, "c": 7.6, "beta": 100.58}, "sites": [["Cd", "8f", 0.2433, 0.1514, 0.2868], ["P", "4e", 0, 0.8038, 0.25], ["P", "8f", 0.1159, 0.0463, 0.9653], ["Cl", "4e", 0, 0.3636, 0.25]], "relaxed_in": "r²SCAN", "starting_structure": "a calculated one from the Materials Project"}, "values": {"electron_frohlich_coupling": 0.951, "electron_polaron_binding_meV": 18, "electron_polaron_mass_m_e": 0.43, "hole_frohlich_coupling": 1.13, "hole_polaron_binding_meV": 21, "hole_polaron_mass_m_e": 0.62, "mean_longitudinal_polar_phonon_meV": 18}, "ground_state": {"method": "r²SCAN", "program": "dft", "energy_above_hull_meV_per_atom": 2, "magnetic_order": "none"}, "notes_on_the_results": {"notes": ["ε∞ is 7.61 and ε₀ is 13.5, and 1/ε∞ − 1/ε₀, as a mean over directions, is 0.0568. The longitudinal polar modes that screen most lie between 10 and 29 meV.", "Electrons, at a point near k = (0, 0.56, 0): the conductivity mass is 0.36, and α uses ⟨√m⟩² = 0.36. Summed over the polar modes, α is 0.95, and with a mean phonon of 18 meV the length √(ħ/2mω) is 23.9 Å. The polaron is bound by 17.6 meV, and its mass is 0.43.", "Holes, at a point near k = (0.73, 0, −0.23): the conductivity mass is 0.50, and α uses ⟨√m⟩² = 0.51. Summed over the polar modes, α is 1.13, and with a mean phonon of 18 meV the length √(ħ/2mω) is 20.2 Å. The polaron is bound by 21.1 meV, and its mass is 0.62.", "With so narrow a calculated gap, ε∞ and a light band's mass can be far off, and the polarons' values with them."]}, "run_times": {"this_property": ["r²SCAN DFPT Γ-point phonons, permittivity and Born charges with their ground state (12 atoms, 60 k-points, further k-points of its own for the field's response): 52 s on 16 vCPUs (AMD EPYC).", "r²SCAN single point with band energies, 2 runs (12 atoms, 36 k-points, bands at 197 k-points): 10 to 11 s each on 16 vCPUs.", "r²SCAN single point with band energies, 2 runs (12 atoms, 36 k-points, bands at 1 k-point): 8 to 11 s each on 4 vCPUs (AMD EPYC).", "Together these used 21 vCPU-minutes."]}}